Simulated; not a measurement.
{"series": "Responses to fields and strains: AlN with n Gd on cation sites, in a cell of 48 formula units, as a film at +3% strain", "what_changes": "the number n", "about": "These values are gathered from the members' own records, and the series may have further members that aren't given here. A pair of members is compared in the methods that have both. The methods disagree on it if two put it in opposite orders, each by more than any stated margin, and it's otherwise too close to tell if one is within that margin. Signs are counted likewise. A percentage is null where the mean size is within the margin. Agreement between methods doesn't show that they're right.", "quantities": [{"quantity": "the wurtzite phase's static permittivity along c", "methods_and_checks": ["DFT, for one domain at 0 K, from structures that the learned potential PET-MAD proposed. Each functional has its own relaxations. Against measurements, the static permittivity of stress-free cells in r²SCAN+rVV10 had errors of −35 to +15% (9 values) in AlN and its alloys."], "members": [{"member": "n = 0 (Al48N48)", "r²SCAN+rVV10": 9.77, "r²SCAN": 9.76, "PBEsol": 10.56, "LDA": 10.27}, {"member": "n = 4 (Al44Gd4N48)", "r²SCAN+rVV10": 11.11, "r²SCAN": 11.11, "PBEsol": 12.03, "LDA": 11.73}, {"member": "n = 8 (Al40Gd8N48)", "r²SCAN+rVV10": 12.22, "r²SCAN": 12.25, "PBEsol": 13.24, "LDA": 12.92}, {"member": "n = 16 (Al32Gd16N48)", "r²SCAN+rVV10": 15.15, "r²SCAN": 15.31, "PBEsol": 16.2, "LDA": 15.74}], "agreement": {"margin": 0.05, "all methods": {"on_each_member's_sign": {"agree": 4, "disagree": 0}, "on_each_pair's_order": {"agree": 6, "disagree": 0}}, "r²SCAN against r²SCAN+rVV10": {"on_each_member's_sign": {"agree": 4, "disagree": 0}, "on_each_pair's_order": {"agree": 6, "disagree": 0}, "mean_difference": 0.045, "mean_absolute_difference_as_percent_of_the_mean_size": 0.4, "mean_absolute_difference_in_changes_between_members_as_percent_of_their_mean_size": 3.1}, "PBEsol against r²SCAN+rVV10": {"on_each_member's_sign": {"agree": 4, "disagree": 0}, "on_each_pair's_order": {"agree": 6, "disagree": 0}, "mean_difference": 0.945, "mean_absolute_difference_as_percent_of_the_mean_size": 7.8, "mean_absolute_difference_in_changes_between_members_as_percent_of_their_mean_size": 5.1}, "LDA against r²SCAN+rVV10": {"on_each_member's_sign": {"agree": 4, "disagree": 0}, "on_each_pair's_order": {"agree": 6, "disagree": 0}, "mean_difference": 0.603, "mean_absolute_difference_as_percent_of_the_mean_size": 5.0, "mean_absolute_difference_in_changes_between_members_as_percent_of_their_mean_size": 3.7}}}, {"quantity": "the wurtzite phase's e33, in C/m²", "methods_and_checks": ["DFT, for one domain at 0 K, from structures that the learned potential PET-MAD proposed. Each functional has its own relaxations. Against measurements, the constants e of stress-free cells in r²SCAN+rVV10 had errors of −13 to +24% (14 values) in AlN and its alloys."], "members": [{"member": "n = 0 (Al48N48)", "r²SCAN+rVV10": 2.13, "r²SCAN": 2.08, "PBEsol": 2.25, "LDA": 2.32}, {"member": "n = 4 (Al44Gd4N48)", "r²SCAN+rVV10": 2.25, "r²SCAN": 2.19, "PBEsol": 2.42, "LDA": 2.49}, {"member": "n = 8 (Al40Gd8N48)", "r²SCAN+rVV10": 2.15, "r²SCAN": 2.09, "PBEsol": 2.35, "LDA": 2.42}, {"member": "n = 16 (Al32Gd16N48)", "r²SCAN+rVV10": 2.28, "r²SCAN": 2.24, "PBEsol": 2.47, "LDA": 2.53}], "agreement": {"margin": 0.015, "all methods": {"on_each_member's_sign": {"agree": 4, "disagree": 0}, "on_each_pair's_order": {"agree": 5, "disagree": 0, "too_close_to_tell": 1}}, "r²SCAN against r²SCAN+rVV10": {"on_each_member's_sign": {"agree": 4, "disagree": 0}, "on_each_pair's_order": {"agree": 5, "disagree": 0, "too_close_to_tell": 1}, "mean_difference": -0.0525, "mean_absolute_difference_as_percent_of_the_mean_size": 2.4, "mean_absolute_difference_in_changes_between_members_as_percent_of_their_mean_size": 12.7}, "PBEsol against r²SCAN+rVV10": {"on_each_member's_sign": {"agree": 4, "disagree": 0}, "on_each_pair's_order": {"agree": 6, "disagree": 0}, "mean_difference": 0.17, "mean_absolute_difference_as_percent_of_the_mean_size": 7.7, "mean_absolute_difference_in_changes_between_members_as_percent_of_their_mean_size": 47.3}, "LDA against r²SCAN+rVV10": {"on_each_member's_sign": {"agree": 4, "disagree": 0}, "on_each_pair's_order": {"agree": 6, "disagree": 0}, "mean_difference": 0.238, "mean_absolute_difference_as_percent_of_the_mean_size": 10.8, "mean_absolute_difference_in_changes_between_members_as_percent_of_their_mean_size": 45.5}}}, {"quantity": "the wurtzite phase's d33 with its plane clamped, in pm/V", "methods_and_checks": ["DFT, for one domain at 0 K, from structures that the learned potential PET-MAD proposed. Each functional has its own relaxations. Against measurements, the constants d of stress-free cells in r²SCAN+rVV10 had errors of −22 to +28% (9 values) in AlN and its alloys."], "members": [{"member": "n = 0 (Al48N48)", "r²SCAN+rVV10": 7.27, "r²SCAN": 7.08, "PBEsol": 8.55, "LDA": 8.44}, {"member": "n = 4 (Al44Gd4N48)", "r²SCAN+rVV10": 8.52, "r²SCAN": 8.25, "PBEsol": 10.25, "LDA": 10.12}, {"member": "n = 8 (Al40Gd8N48)", "r²SCAN+rVV10": 8.51, "r²SCAN": 8.29, "PBEsol": 10.42, "LDA": 10.21}, {"member": "n = 16 (Al32Gd16N48)", "r²SCAN+rVV10": 10.75, "r²SCAN": 10.66, "PBEsol": 12.77, "LDA": 12.34}], "agreement": {"margin": 0.05, "all methods": {"on_each_member's_sign": {"agree": 4, "disagree": 0}, "on_each_pair's_order": {"agree": 5, "disagree": 0, "too_close_to_tell": 1}}, "r²SCAN against r²SCAN+rVV10": {"on_each_member's_sign": {"agree": 4, "disagree": 0}, "on_each_pair's_order": {"agree": 5, "disagree": 0, "too_close_to_tell": 1}, "mean_difference": -0.192, "mean_absolute_difference_as_percent_of_the_mean_size": 2.2, "mean_absolute_difference_in_changes_between_members_as_percent_of_their_mean_size": 5.5}, "PBEsol against r²SCAN+rVV10": {"on_each_member's_sign": {"agree": 4, "disagree": 0}, "on_each_pair's_order": {"agree": 5, "disagree": 0, "too_close_to_tell": 1}, "mean_difference": 1.74, "mean_absolute_difference_as_percent_of_the_mean_size": 19.8, "mean_absolute_difference_in_changes_between_members_as_percent_of_their_mean_size": 23.0}, "LDA against r²SCAN+rVV10": {"on_each_member's_sign": {"agree": 4, "disagree": 0}, "on_each_pair's_order": {"agree": 5, "disagree": 0, "too_close_to_tell": 1}, "mean_difference": 1.52, "mean_absolute_difference_as_percent_of_the_mean_size": 17.3, "mean_absolute_difference_in_changes_between_members_as_percent_of_their_mean_size": 15.3}}}, {"quantity": "the wurtzite phase's thickness coupling kt², in %", "methods_and_checks": ["DFT, for one domain at 0 K, from structures that the learned potential PET-MAD proposed. Each functional has its own relaxations. Against measurements, the coupling of stress-free cells in r²SCAN+rVV10 had errors of −4 to +94% (7 values) in AlN and its alloys."], "members": [{"member": "n = 0 (Al48N48)", "r²SCAN+rVV10": 15.2, "r²SCAN": 14.6, "PBEsol": 17.1, "LDA": 17.7}, {"member": "n = 4 (Al44Gd4N48)", "r²SCAN+rVV10": 16.3, "r²SCAN": 15.5, "PBEsol": 18.9, "LDA": 19.6}, {"member": "n = 8 (Al40Gd8N48)", "r²SCAN+rVV10": 14.5, "r²SCAN": 13.8, "PBEsol": 17.3, "LDA": 17.8}, {"member": "n = 16 (Al32Gd16N48)", "r²SCAN+rVV10": 15.4, "r²SCAN": 15.0, "PBEsol": 18.0, "LDA": 18.3}], "agreement": {"margin": 0.15, "all methods": {"on_each_member's_sign": {"agree": 4, "disagree": 0}, "on_each_pair's_order": {"agree": 5, "disagree": 1}}, "r²SCAN against r²SCAN+rVV10": {"on_each_member's_sign": {"agree": 4, "disagree": 0}, "on_each_pair's_order": {"agree": 6, "disagree": 0}, "mean_difference": -0.625, "mean_absolute_difference_as_percent_of_the_mean_size": 4.1, "mean_absolute_difference_in_changes_between_members_as_percent_of_their_mean_size": 23.2}, "PBEsol against r²SCAN+rVV10": {"on_each_member's_sign": {"agree": 4, "disagree": 0}, "on_each_pair's_order": {"agree": 5, "disagree": 1}, "mean_difference": 2.48, "mean_absolute_difference_as_percent_of_the_mean_size": 16.1, "mean_absolute_difference_in_changes_between_members_as_percent_of_their_mean_size": 48.2}, "LDA against r²SCAN+rVV10": {"on_each_member's_sign": {"agree": 4, "disagree": 0}, "on_each_pair's_order": {"agree": 5, "disagree": 0, "too_close_to_tell": 1}, "mean_difference": 3.0, "mean_absolute_difference_as_percent_of_the_mean_size": 19.5, "mean_absolute_difference_in_changes_between_members_as_percent_of_their_mean_size": 50.0}}}, {"quantity": "the wurtzite phase's C33, in GPa", "methods_and_checks": ["DFT, for one domain at 0 K, from structures that the learned potential PET-MAD proposed. Each functional has its own relaxations. Against measurements, the stiffness of stress-free cells in r²SCAN+rVV10 had errors of −16 to +14% (19 values) in AlN and its alloys."], "members": [{"member": "n = 0 (Al48N48)", "r²SCAN+rVV10": 293.0, "r²SCAN": 294.0, "PBEsol": 264.0, "LDA": 275.0}, {"member": "n = 4 (Al44Gd4N48)", "r²SCAN+rVV10": 265.0, "r²SCAN": 266.0, "PBEsol": 236.0, "LDA": 246.0}, {"member": "n = 8 (Al40Gd8N48)", "r²SCAN+rVV10": 253.0, "r²SCAN": 252.0, "PBEsol": 226.0, "LDA": 237.0}, {"member": "n = 16 (Al32Gd16N48)", "r²SCAN+rVV10": 212.0, "r²SCAN": 210.0, "PBEsol": 193.0, "LDA": 205.0}], "agreement": {"margin": 1.5, "all methods": {"on_each_member's_sign": {"agree": 4, "disagree": 0}, "on_each_pair's_order": {"agree": 6, "disagree": 0}}, "r²SCAN against r²SCAN+rVV10": {"on_each_member's_sign": {"agree": 4, "disagree": 0}, "on_each_pair's_order": {"agree": 6, "disagree": 0}, "mean_difference": -0.25, "mean_absolute_difference_as_percent_of_the_mean_size": 0.5, "mean_absolute_difference_in_changes_between_members_as_percent_of_their_mean_size": 4.3}, "PBEsol against r²SCAN+rVV10": {"on_each_member's_sign": {"agree": 4, "disagree": 0}, "on_each_pair's_order": {"agree": 6, "disagree": 0}, "mean_difference": -26.0, "mean_absolute_difference_as_percent_of_the_mean_size": 10.2, "mean_absolute_difference_in_changes_between_members_as_percent_of_their_mean_size": 12.5}, "LDA against r²SCAN+rVV10": {"on_each_member's_sign": {"agree": 4, "disagree": 0}, "on_each_pair's_order": {"agree": 6, "disagree": 0}, "mean_difference": -15.0, "mean_absolute_difference_as_percent_of_the_mean_size": 5.9, "mean_absolute_difference_in_changes_between_members_as_percent_of_their_mean_size": 14.9}}}]}